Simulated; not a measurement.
{"series": "Selective deposition: a molecule's loss from a layer of triazole [1,2,4-triazole] on each surface, by H₂ [hydrogen]", "what_changes": "the surface", "about": "These values are gathered from the members' own records, and the series may have further members that aren't given here. A pair of members is compared in the methods that have both. The methods disagree on it if two put it in opposite orders, each by more than any stated margin, and it's otherwise too close to tell if one is within that margin. Signs are counted likewise. A percentage is null where the mean size is within the margin. Agreement between methods doesn't show that they're right.", "quantities": [{"quantity": "the energy of the fastest reaction's top, from the reactants, in eV", "methods_and_checks": ["Each member is the first loss from one small, full layer, of a molecule from its better-held half (or of the nearest pairs, for a disulfide). A molecule's going back as it came is left out of the losses by heat. Which sorts were searched depends on what lies near those molecules, such as a proton of the face's, so a difference between members may be their packings' doing. A lower path, or another reaction altogether, may exist. Plane-wave PAW DFT on slabs in the DFT code. Learned potentials proposed the structures, r²SCAN+rVV10 converged them, and any other method is a single point on those. Energies have no zero-point terms. The fastest of the searched reactions is taken for each member, by transition-state theory at 250 °C and 10 Pa, so its sort can change along the series. No rate can exceed the gas's collisions with a site. A star marks what is bound to the surface, and an amorphous face is one small patch, whose sites may not be typical. A product can fall back until its by-product leaves, or until a further step uses it up, which is assumed to take a second. An H atom that splits off an arriving molecule on a metal is assumed not to return. This method's transition states missed our check against measurements: r²SCAN+rVV10 put 18 of 19, mostly of small molecules on silicon and metals, lower against the gas than experiments do, and was off by 0.38 eV on average (76% of their mean size, or 3.7 decades in a rate at 250 °C), and rev-vdW-DF2 by 0.30 eV (59%). A second check judged r²SCAN+rVV10's mean errors by pass marks that we fixed beforehand. Its measurements are mostly of small molecules, and its desorptions mostly of weakly bound ones, near 200 K. The 55 free-energy barriers to desorption from metals were 22% off, mostly too high, which passes, but is no better than guessing one value for all (rev-vdW-DF2 was 30% off, mostly too low, and misses). Without Au and Ag r²SCAN+rVV10's error is 32%, which would miss. The 31 on bare oxides and graphite were 18% off, which passes (rev-vdW-DF2 was 29% off, and misses). The 20 prefactors of desorption were 1.5 decades off, mostly too high, which only just passes, but is no better than guessing one value for all. The 16 free-energy barriers to a first reaction on metals were 26% off, mostly too low, which misses (rev-vdW-DF2 was 26% off, mostly too low, and misses). The 14 free-energy barriers to a layer's decomposition on metals were 51% off, mostly too high, which misses, and is no better than guessing one value for all (rev-vdW-DF2 was 50% off, and misses). The worst was four times too high, in a perfect layer that left its fragments no free site, and 3 more layers gave no value. The 10 chances that a precursor reacts at a collision were 4.2 decades off, too high in 8, which misses, and is no better than guessing one value for all (rev-vdW-DF2 was 4.0 decades off, too high in 8, and misses). About half of those references are our estimates from the dose that saturates a face, whereas the calculation is for its best site. The 12 chances that H₂ or CH₄ reacts at a collision with a metal were 1.6 decades off, too high in 12, which passes (rev-vdW-DF2 was 1.0 decades off, too high in 10, and passes). The 43 full layers' densities were 27% off, which misses. On metals the outcome was right for 42 of 43 molecules that react on heating, and 18 of 27 that leave whole, which misses. Another 5 of its slowest cases hadn't ended. No rate was checked for a precursor of Mo, Ru or Hf, on a native oxide, or for any precursor on a layer. These are calculated steps on ideal slabs, and no forecast of whether or where a film grows, even where the methods agree. A rule that we built on such steps called 22 of 50 published cases of selective deposition rightly (44%), where always saying “no selectivity” gets 25."], "members": [{"member": "amorphous Al₂O₃ with 7.2 OH per nm²", "note": "C₂H₂N₃* + H₂ → triazole + H*. In r²SCAN+rVV10 its products lie 0.20 eV above that top, which can matter more to its rate.", "r²SCAN+rVV10": 2.63, "rev-vdW-DF2": 2.54, "optB88-vdW": 2.62, "HSE06-D3(BJ)": 2.64, "ωB97M-V": 2.79}, {"member": "amorphous SiO₂ with 4.1 OH per nm²", "note": "C₂H₂N₃* + H₂ → triazole + H*. The layer is crowded, in that its weakest molecule gains 0.6 eV less than a lone one in r²SCAN+rVV10. Any one molecule's loss can relieve that, so a fast loss may only thin the layer.", "r²SCAN+rVV10": 1.24, "rev-vdW-DF2": 1.2, "optB88-vdW": 1.3, "HSE06-D3(BJ)": 1.23, "ωB97M-V": 1.47}, {"member": "amorphous Si₃N₄ with 4.3 NH₂ and 4.3 NH per nm²", "note": "C₂H₂N₃* + H₂ → triazole + H*. The layer is crowded, in that its weakest molecule gains 0.5 eV less than a lone one in r²SCAN+rVV10. Any one molecule's loss can relieve that, so a fast loss may only thin the layer.", "r²SCAN+rVV10": 3.04, "rev-vdW-DF2": 2.78, "optB88-vdW": 2.8, "HSE06-D3(BJ)": 3.08, "ωB97M-V": 3.21}, {"member": "bare Cu(111)", "note": "C₂H₂N₃* + H₂ → triazole + H*. Another proposed path, which might be lower, came to nothing in DFT. A stretch of its way has no located saddle, and a higher one may lie there. Its top has no imaginary vibration among the atoms that were moved, so it's very flat, or needs more of the face to move. Where a top has no imaginary vibration, its softest one is taken as the reaction's. Its cell is the wider one. The layer is crowded, in that its weakest molecule gains 0.3 eV less than a lone one in r²SCAN+rVV10. Any one molecule's loss can relieve that, so a fast loss may only thin the layer. ", "r²SCAN+rVV10": 0.9, "rev-vdW-DF2": 0.95, "optB88-vdW": 0.96}, {"member": "bare TiN(100)", "note": "C₂H₂N₃* + H₂ → triazole + H*. In r²SCAN+rVV10 its products lie 0.91 eV above that top, which can matter more to its rate. Its cell is the wider one. The layer is crowded, in that its weakest molecule gains 0.5 eV less than a lone one in r²SCAN+rVV10. Any one molecule's loss can relieve that, so a fast loss may only thin the layer. ", "r²SCAN+rVV10": 1.09, "rev-vdW-DF2": 1.15, "optB88-vdW": 1.11}], "agreement": {"margin": 0.03, "all methods": {"on_each_member's_sign": {"agree": 5, "disagree": 0}, "on_each_pair's_order": {"agree": 10, "disagree": 0}}, "rev-vdW-DF2 against r²SCAN+rVV10": {"on_each_member's_sign": {"agree": 5, "disagree": 0}, "on_each_pair's_order": {"agree": 10, "disagree": 0}, "mean_difference": -0.056, "mean_absolute_difference_as_percent_of_the_mean_size": 5.6, "mean_absolute_difference_in_changes_between_members_as_percent_of_their_mean_size": 13.4}, "optB88-vdW against r²SCAN+rVV10": {"on_each_member's_sign": {"agree": 5, "disagree": 0}, "on_each_pair's_order": {"agree": 10, "disagree": 0}, "mean_difference": -0.022, "mean_absolute_difference_as_percent_of_the_mean_size": 4.4, "mean_absolute_difference_in_changes_between_members_as_percent_of_their_mean_size": 11.5}, "HSE06-D3(BJ) against r²SCAN+rVV10": {"on_each_member's_sign": {"agree": 3, "disagree": 0}, "on_each_pair's_order": {"agree": 3, "disagree": 0}, "mean_difference": 0.0133, "mean_absolute_difference_as_percent_of_the_mean_size": 0.9, "mean_absolute_difference_in_changes_between_members_as_percent_of_their_mean_size": 2.8}, "ωB97M-V against r²SCAN+rVV10": {"on_each_member's_sign": {"agree": 3, "disagree": 0}, "on_each_pair's_order": {"agree": 3, "disagree": 0}, "mean_difference": 0.187, "mean_absolute_difference_as_percent_of_the_mean_size": 8.1, "mean_absolute_difference_in_changes_between_members_as_percent_of_their_mean_size": 3.9}}}, {"quantity": "the fastest reaction's barrier from the bound molecule, in eV", "methods_and_checks": ["Each member is the first loss from one small, full layer, of a molecule from its better-held half (or of the nearest pairs, for a disulfide). A molecule's going back as it came is left out of the losses by heat. Which sorts were searched depends on what lies near those molecules, such as a proton of the face's, so a difference between members may be their packings' doing. A lower path, or another reaction altogether, may exist. Plane-wave PAW DFT on slabs in the DFT code. Learned potentials proposed the structures, r²SCAN+rVV10 converged them, and any other method is a single point on those. Energies have no zero-point terms. The fastest of the searched reactions is taken for each member, by transition-state theory at 250 °C and 10 Pa, so its sort can change along the series. No rate can exceed the gas's collisions with a site. A star marks what is bound to the surface, and an amorphous face is one small patch, whose sites may not be typical. A product can fall back until its by-product leaves, or until a further step uses it up, which is assumed to take a second. An H atom that splits off an arriving molecule on a metal is assumed not to return. This method's transition states missed our check against measurements: r²SCAN+rVV10 put 18 of 19, mostly of small molecules on silicon and metals, lower against the gas than experiments do, and was off by 0.38 eV on average (76% of their mean size, or 3.7 decades in a rate at 250 °C), and rev-vdW-DF2 by 0.30 eV (59%). A second check judged r²SCAN+rVV10's mean errors by pass marks that we fixed beforehand. Its measurements are mostly of small molecules, and its desorptions mostly of weakly bound ones, near 200 K. The 55 free-energy barriers to desorption from metals were 22% off, mostly too high, which passes, but is no better than guessing one value for all (rev-vdW-DF2 was 30% off, mostly too low, and misses). Without Au and Ag r²SCAN+rVV10's error is 32%, which would miss. The 31 on bare oxides and graphite were 18% off, which passes (rev-vdW-DF2 was 29% off, and misses). The 20 prefactors of desorption were 1.5 decades off, mostly too high, which only just passes, but is no better than guessing one value for all. The 16 free-energy barriers to a first reaction on metals were 26% off, mostly too low, which misses (rev-vdW-DF2 was 26% off, mostly too low, and misses). The 14 free-energy barriers to a layer's decomposition on metals were 51% off, mostly too high, which misses, and is no better than guessing one value for all (rev-vdW-DF2 was 50% off, and misses). The worst was four times too high, in a perfect layer that left its fragments no free site, and 3 more layers gave no value. The 10 chances that a precursor reacts at a collision were 4.2 decades off, too high in 8, which misses, and is no better than guessing one value for all (rev-vdW-DF2 was 4.0 decades off, too high in 8, and misses). About half of those references are our estimates from the dose that saturates a face, whereas the calculation is for its best site. The 12 chances that H₂ or CH₄ reacts at a collision with a metal were 1.6 decades off, too high in 12, which passes (rev-vdW-DF2 was 1.0 decades off, too high in 10, and passes). The 43 full layers' densities were 27% off, which misses. On metals the outcome was right for 42 of 43 molecules that react on heating, and 18 of 27 that leave whole, which misses. Another 5 of its slowest cases hadn't ended. No rate was checked for a precursor of Mo, Ru or Hf, on a native oxide, or for any precursor on a layer. These are calculated steps on ideal slabs, and no forecast of whether or where a film grows, even where the methods agree. A rule that we built on such steps called 22 of 50 published cases of selective deposition rightly (44%), where always saying “no selectivity” gets 25."], "members": [{"member": "amorphous Al₂O₃ with 7.2 OH per nm²", "note": "C₂H₂N₃* + H₂ → triazole + H*. In r²SCAN+rVV10 its products lie 0.20 eV above that top, which can matter more to its rate.", "r²SCAN+rVV10": 2.71, "rev-vdW-DF2": 2.59, "optB88-vdW": 2.69, "HSE06-D3(BJ)": 2.71, "ωB97M-V": 2.88}, {"member": "amorphous SiO₂ with 4.1 OH per nm²", "note": "C₂H₂N₃* + H₂ → triazole + H*. The layer is crowded, in that its weakest molecule gains 0.6 eV less than a lone one in r²SCAN+rVV10. Any one molecule's loss can relieve that, so a fast loss may only thin the layer.", "r²SCAN+rVV10": 1.34, "rev-vdW-DF2": 1.32, "optB88-vdW": 1.45, "HSE06-D3(BJ)": 1.36, "ωB97M-V": 1.56}, {"member": "amorphous Si₃N₄ with 4.3 NH₂ and 4.3 NH per nm²", "note": "C₂H₂N₃* + H₂ → triazole + H*. The layer is crowded, in that its weakest molecule gains 0.5 eV less than a lone one in r²SCAN+rVV10. Any one molecule's loss can relieve that, so a fast loss may only thin the layer.", "r²SCAN+rVV10": 3.15, "rev-vdW-DF2": 2.88, "optB88-vdW": 2.94, "HSE06-D3(BJ)": 3.2, "ωB97M-V": 3.35}, {"member": "bare TiN(100)", "note": "C₂H₂N₃* + H₂ → triazole + H*. In r²SCAN+rVV10 its products lie 0.91 eV above that top, which can matter more to its rate. Its cell is the wider one. The layer is crowded, in that its weakest molecule gains 0.5 eV less than a lone one in r²SCAN+rVV10. Any one molecule's loss can relieve that, so a fast loss may only thin the layer. ", "r²SCAN+rVV10": 1.15, "rev-vdW-DF2": 1.21, "optB88-vdW": 1.19}], "agreement": {"margin": 0.03, "all methods": {"on_each_member's_sign": {"agree": 4, "disagree": 0}, "on_each_pair's_order": {"agree": 6, "disagree": 0}}, "rev-vdW-DF2 against r²SCAN+rVV10": {"on_each_member's_sign": {"agree": 4, "disagree": 0}, "on_each_pair's_order": {"agree": 6, "disagree": 0}, "mean_difference": -0.0875, "mean_absolute_difference_as_percent_of_the_mean_size": 5.6, "mean_absolute_difference_in_changes_between_members_as_percent_of_their_mean_size": 14.8}, "optB88-vdW against r²SCAN+rVV10": {"on_each_member's_sign": {"agree": 4, "disagree": 0}, "on_each_pair's_order": {"agree": 6, "disagree": 0}, "mean_difference": -0.02, "mean_absolute_difference_as_percent_of_the_mean_size": 4.6, "mean_absolute_difference_in_changes_between_members_as_percent_of_their_mean_size": 13.8}, "HSE06-D3(BJ) against r²SCAN+rVV10": {"on_each_member's_sign": {"agree": 3, "disagree": 0}, "on_each_pair's_order": {"agree": 3, "disagree": 0}, "mean_difference": 0.0233, "mean_absolute_difference_as_percent_of_the_mean_size": 1.0, "mean_absolute_difference_in_changes_between_members_as_percent_of_their_mean_size": 2.8}, "ωB97M-V against r²SCAN+rVV10": {"on_each_member's_sign": {"agree": 3, "disagree": 0}, "on_each_pair's_order": {"agree": 3, "disagree": 0}, "mean_difference": 0.197, "mean_absolute_difference_as_percent_of_the_mean_size": 8.2, "mean_absolute_difference_in_changes_between_members_as_percent_of_their_mean_size": 2.8}}}, {"quantity": "the fastest reaction's effective free-energy barrier G at 250 °C and 10 Pa, in eV, such that its rate for a site is (kT/h) exp(−G/kT)", "methods_and_checks": ["Each member is the first loss from one small, full layer, of a molecule from its better-held half (or of the nearest pairs, for a disulfide). A molecule's going back as it came is left out of the losses by heat. Which sorts were searched depends on what lies near those molecules, such as a proton of the face's, so a difference between members may be their packings' doing. A lower path, or another reaction altogether, may exist. Plane-wave PAW DFT on slabs in the DFT code. Learned potentials proposed the structures, r²SCAN+rVV10 converged them, and any other method is a single point on those. Energies have no zero-point terms. The fastest of the searched reactions is taken for each member, by transition-state theory at 250 °C and 10 Pa, so its sort can change along the series. No rate can exceed the gas's collisions with a site. A star marks what is bound to the surface, and an amorphous face is one small patch, whose sites may not be typical. A product can fall back until its by-product leaves, or until a further step uses it up, which is assumed to take a second. An H atom that splits off an arriving molecule on a metal is assumed not to return. This method's transition states missed our check against measurements: r²SCAN+rVV10 put 18 of 19, mostly of small molecules on silicon and metals, lower against the gas than experiments do, and was off by 0.38 eV on average (76% of their mean size, or 3.7 decades in a rate at 250 °C), and rev-vdW-DF2 by 0.30 eV (59%). A second check judged r²SCAN+rVV10's mean errors by pass marks that we fixed beforehand. Its measurements are mostly of small molecules, and its desorptions mostly of weakly bound ones, near 200 K. The 55 free-energy barriers to desorption from metals were 22% off, mostly too high, which passes, but is no better than guessing one value for all (rev-vdW-DF2 was 30% off, mostly too low, and misses). Without Au and Ag r²SCAN+rVV10's error is 32%, which would miss. The 31 on bare oxides and graphite were 18% off, which passes (rev-vdW-DF2 was 29% off, and misses). The 20 prefactors of desorption were 1.5 decades off, mostly too high, which only just passes, but is no better than guessing one value for all. The 16 free-energy barriers to a first reaction on metals were 26% off, mostly too low, which misses (rev-vdW-DF2 was 26% off, mostly too low, and misses). The 14 free-energy barriers to a layer's decomposition on metals were 51% off, mostly too high, which misses, and is no better than guessing one value for all (rev-vdW-DF2 was 50% off, and misses). The worst was four times too high, in a perfect layer that left its fragments no free site, and 3 more layers gave no value. The 10 chances that a precursor reacts at a collision were 4.2 decades off, too high in 8, which misses, and is no better than guessing one value for all (rev-vdW-DF2 was 4.0 decades off, too high in 8, and misses). About half of those references are our estimates from the dose that saturates a face, whereas the calculation is for its best site. The 12 chances that H₂ or CH₄ reacts at a collision with a metal were 1.6 decades off, too high in 12, which passes (rev-vdW-DF2 was 1.0 decades off, too high in 10, and passes). The 43 full layers' densities were 27% off, which misses. On metals the outcome was right for 42 of 43 molecules that react on heating, and 18 of 27 that leave whole, which misses. Another 5 of its slowest cases hadn't ended. No rate was checked for a precursor of Mo, Ru or Hf, on a native oxide, or for any precursor on a layer. These are calculated steps on ideal slabs, and no forecast of whether or where a film grows, even where the methods agree. A rule that we built on such steps called 22 of 50 published cases of selective deposition rightly (44%), where always saying “no selectivity” gets 25."], "members": [{"member": "amorphous Al₂O₃ with 7.2 OH per nm²", "note": "C₂H₂N₃* + H₂ → triazole + H*. In r²SCAN+rVV10 its products lie 0.20 eV above that top, which can matter more to its rate. In r²SCAN+rVV10 that rate is 10^-23.0 s⁻¹.", "r²SCAN+rVV10": 3.74, "rev-vdW-DF2": 3.65, "optB88-vdW": 3.72, "HSE06-D3(BJ)": 3.75, "ωB97M-V": 3.89}, {"member": "amorphous SiO₂ with 4.1 OH per nm²", "note": "C₂H₂N₃* + H₂ → triazole + H*. In r²SCAN+rVV10 that rate is 10^-10.3 s⁻¹. The layer is crowded, in that its weakest molecule gains 0.6 eV less than a lone one in r²SCAN+rVV10. Any one molecule's loss can relieve that, so a fast loss may only thin the layer.", "r²SCAN+rVV10": 2.42, "rev-vdW-DF2": 2.37, "optB88-vdW": 2.47, "HSE06-D3(BJ)": 2.4, "ωB97M-V": 2.64}, {"member": "amorphous Si₃N₄ with 4.3 NH₂ and 4.3 NH per nm²", "note": "C₂H₂N₃* + H₂ → triazole + H*. In r²SCAN+rVV10 that rate is 10^-24.5 s⁻¹. The layer is crowded, in that its weakest molecule gains 0.5 eV less than a lone one in r²SCAN+rVV10. Any one molecule's loss can relieve that, so a fast loss may only thin the layer.", "r²SCAN+rVV10": 3.89, "rev-vdW-DF2": 3.63, "optB88-vdW": 3.66, "HSE06-D3(BJ)": 3.93, "ωB97M-V": 4.07}, {"member": "bare Cu(111)", "note": "C₂H₂N₃* + H₂ → triazole + H*. Another proposed path, which might be lower, came to nothing in DFT. A stretch of its way has no located saddle, and a higher one may lie there. Its top has no imaginary vibration among the atoms that were moved, so it's very flat, or needs more of the face to move. Where a top has no imaginary vibration, its softest one is taken as the reaction's. In r²SCAN+rVV10 that rate is 10^-6.6 s⁻¹. Its cell is the wider one. The layer is crowded, in that its weakest molecule gains 0.3 eV less than a lone one in r²SCAN+rVV10. Any one molecule's loss can relieve that, so a fast loss may only thin the layer. ", "r²SCAN+rVV10": 2.04, "rev-vdW-DF2": 2.09, "optB88-vdW": 2.09}, {"member": "bare TiN(100)", "note": "C₂H₂N₃* + H₂ → triazole + H*. In r²SCAN+rVV10 its products lie 0.91 eV above that top, which can matter more to its rate. In r²SCAN+rVV10 that rate is 10^-11.7 s⁻¹. Its cell is the wider one. The layer is crowded, in that its weakest molecule gains 0.5 eV less than a lone one in r²SCAN+rVV10. Any one molecule's loss can relieve that, so a fast loss may only thin the layer. ", "r²SCAN+rVV10": 2.56, "rev-vdW-DF2": 2.41, "optB88-vdW": 2.58}], "agreement": {"margin": 0.05, "all methods": {"on_each_member's_sign": {"agree": 5, "disagree": 0}, "on_each_pair's_order": {"agree": 8, "disagree": 1, "too_close_to_tell": 1}}, "rev-vdW-DF2 against r²SCAN+rVV10": {"on_each_member's_sign": {"agree": 5, "disagree": 0}, "on_each_pair's_order": {"agree": 8, "disagree": 0, "too_close_to_tell": 2}, "mean_difference": -0.1, "mean_absolute_difference_as_percent_of_the_mean_size": 4.1, "mean_absolute_difference_in_changes_between_members_as_percent_of_their_mean_size": 14.3}, "optB88-vdW against r²SCAN+rVV10": {"on_each_member's_sign": {"agree": 5, "disagree": 0}, "on_each_pair's_order": {"agree": 9, "disagree": 1}, "mean_difference": -0.026, "mean_absolute_difference_as_percent_of_the_mean_size": 2.5, "mean_absolute_difference_in_changes_between_members_as_percent_of_their_mean_size": 12.5}, "HSE06-D3(BJ) against r²SCAN+rVV10": {"on_each_member's_sign": {"agree": 3, "disagree": 0}, "on_each_pair's_order": {"agree": 3, "disagree": 0}, "mean_difference": 0.01, "mean_absolute_difference_as_percent_of_the_mean_size": 0.7, "mean_absolute_difference_in_changes_between_members_as_percent_of_their_mean_size": 4.1}, "ωB97M-V against r²SCAN+rVV10": {"on_each_member's_sign": {"agree": 3, "disagree": 0}, "on_each_pair's_order": {"agree": 3, "disagree": 0}, "mean_difference": 0.183, "mean_absolute_difference_as_percent_of_the_mean_size": 5.5, "mean_absolute_difference_in_changes_between_members_as_percent_of_their_mean_size": 4.8}}}]}